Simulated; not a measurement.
{"formula": "NiAl2S4", "space_group": "P4_122", "property": "band gap and magnetic moments under pressure", "method": {"name": "r²SCAN, from cells of slightly less and more volume with the shape and atoms relaxed, at 0 K", "program": "dft", "known_error": "In our tests of r²SCAN on nine mostly stiff crystals without moments, the gap's dE/d ln V was on average 1.0 eV from the measured one and its dE/dP 7 meV per GPa, though a soft crystal's error per GPa can be many times that, and those tests say nothing of a magnet's slopes."}, "notes": ["The remaining notes are on the crystal's structure and ground state.", "r²SCAN can choose the wrong magnetic order, or give one to a crystal that really has none."], "caution": "The crystal's structure or ground state is in some doubt; see the notes after the results.", "structure": {"cell": {"a": 7.008, "c": 9.946}, "sites": [["Ni", "4a", 0, 0.2463, 0], ["Al", "4b", 0.5, 0.2421, 0], ["Al", "4c", 0.2505, 0.2505, 0.375], ["S", "8d", 0.0134, 0.2495, 0.7574], ["S", "8d", 0.2509, 0.4825, 0.9919]], "relaxed_in": "r²SCAN", "starting_structure": "a calculated one from the Open Quantum Materials Database"}, "values": {"gap_slope_with_pressure_meV_per_GPa": -17.9, "gap_slope_with_log_volume_eV": 1.8, "least_direct_gap_slope_with_log_volume_eV": 2.0, "log_moment_slope_with_log_volume": 0.07, "hydrostatic_bulk_modulus_GPa": 101}, "ground_state": {"method": "r²SCAN", "program": "dft", "energy_above_hull_meV_per_atom": 0, "band_gap_eV": 1.56, "magnetic_order": "antiferromagnetic"}, "notes_on_the_results": {"notes": ["With 2% less and more volume (steps of 0.02 in ln V), and the shape and atoms relaxed, in the same magnetic order, the pressure changes by +2.10 and −1.93 GPa, which is a bulk modulus of 101 GPa. Each 1% of volume changes a by 0.34% and c by 0.32%.", "The r²SCAN gap changes by −38 meV when squeezed and by +34 meV when stretched, so dE/d ln V is 1.80 eV and dE/dP is −17.9 meV per GPa.", "The least direct gap changes by −42 meV when squeezed and by +38 meV when stretched, so its dE/d ln V is 2.00 eV and its dE/dP is −19.9 meV per GPa.", "The integral of the spin density's size, which is 0.30 μB per atom, changes by −0.16% when squeezed and by +0.13% when stretched, so d ln m/d ln V is 0.07.", "The remaining notes are on the crystal's structure and ground state.", "Without a U, the gap in r²SCAN of a compound with moments on an open d shell can be several times too narrow."]}, "run_times": {"this_property": ["r²SCAN relaxation in a fixed cell, 5 runs (56 atoms, 54 k-points, spin-polarised): from 41 s (2 steps) to 2.7 min (4 steps) on 16 vCPUs, summing to 6.2 min.", "r²SCAN single point with band energies, 3 runs (56 atoms, 54 k-points, bands at 42 k-points, spin-polarised): 79 s to 6.6 min each on 16 vCPUs, summing to 9.4 min.", "Together these used 4.2 vCPU-hours."]}}